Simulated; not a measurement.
{"formula": "Hf2PdAl3", "space_group": "P6_3/mmc", "property": "a calculation that gave no result", "of": {"calculation": "magnetocrystalline anisotropy", "settings": {"functional": "r2SCAN", "self-consistent": false}}, "method": {"name": "magnetocrystalline anisotropy, for the crystal as relaxed in r²SCAN", "program": "dft"}, "caution": "The crystal's structure or ground state is in some doubt; see the notes after the results.", "structure": {"cell": {"a": 5.304, "c": 8.315}, "sites": [["Hf", "4f", "1/3", "2/3", 0.0672], ["Pd", "2a", 0, 0, 0], ["Al", "6h", 0.8304, 0.6608, 0.25]], "relaxed_in": "r²SCAN", "starting_structure": "a calculated one from the Materials Project"}, "ground_state": {"method": "r²SCAN", "program": "dft", "energy_above_hull_meV_per_atom": 0, "magnetic_order": "ferromagnetic", "kind_of_order_is_decided_in_this_method": false}, "notes_on_the_results": {"notes": ["The anisotropy is not settled, since the spins' response to spin–orbit coupling could not be solved.", "The remaining notes are on the crystal's structure and ground state.", "The magnetic order is undecided, since the lowest states are too close to rank with confidence. DFT often gives a metal weak moments that the real one lacks, so this one's may not be real."]}, "run_times": {"this_calculation": ["r²SCAN single point with force-theorem magnetic anisotropy, stopped by an error, 2 runs (12 atoms, 245 k-points, spin-polarised): 31 to 90 s each on 16 vCPUs (AMD EPYC)."]}}